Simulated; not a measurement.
{"material": "amorphous SiO₂/largely crystalline HfO₂ with an oxide layer of 50% Dy and 50% Gd", "family": "dipole layers between amorphous silica and largely crystalline hafnia", "design": {"dopant": "Dy", "codopant": "Gd", "share": 50}, "added_cations_1e14_per_cm2": {"Dy": 3.63, "Gd": 3.63}, "method": "Learned potentials made this structure. NEP89 quenched the two films, and PET-MAD relaxed them, and then, with every mass set to 25 u, melted the middle of the stack at 5000 K, held it at 3200 K for 4.5 ps, cooled it to 1400 K in 9 ps and then to 100 K, and relaxed it. r²SCAN in VASP at 420 eV (PAW, Γ point, dipole correction) then relaxed it for up to 12 steps, towards 0.12 eV/Å. Atoms tagged 0 stayed where the potentials put them, and those tagged 2 moved as one body. A threshold shift is the vacuum step of a blank, which is the same stack with a layer of HfO₂, less this stack's. The learned potential is poor for open 4f shells, so it melted Y in place of Dy, and only the DFT relaxation tells the two apart. There Dy is trivalent, with its 4f electrons held in the core, so their levels are left out of the gap. The learned potential is poor for open 4f shells, so it melted Y in place of Gd, and only the DFT relaxation tells the two apart. There Gd is trivalent, with its 4f electrons held in the core, so their levels are left out of the gap. Our DFT code has no PAW file of Eu, Gd or Yb with 4f in the core, so VASP calculated these cells. The undoped ones are our DFT code's.", "check_against_measurements": "This method missed its check: for six elements, differences between mean shifts were 0.32 V off, where 0.25 was allowed and predicting no change gives 0.44. That supports a large change's direction, and not its size. The other quantities are unchecked. Measured with Dy alone, in other stacks: about −0.25 V from a 1 nm cap, of which an unknown share reached the interface (Van Elshocht et al., Journal of Vacuum Science and Technology B 27, 209, 2009). Measured with Gd alone, in other stacks: about −0.35 V from a cap of unknown dose, though +0.11 V without the gate's silicon overlayer (Caraveo-Frescas et al., Applied Physics Letters, 2012).", "limits": "There is no silicon channel, gate metal or fixed charge, and the layer was put at the interface by hand. The potentials have no explicit long-range electrostatics. PET-MAD's energies favour large dipoles more than r²SCAN's do, so it probably exaggerates differences between layers. The slab's free faces can set its gap. The melt's height is fixed by an assumed volume for each oxide, which the added thickness mostly repeats.", "note": "This is one small glass. Its step scatters from glass to glass by 0.6 to 1.2 V, depending on the layer, so only the mean of many is a prediction. A state's shares are of its weight inside VASP's PAW spheres, and another division would give other shares.", "caution": "Some of these results are doubtful; see the notes after them.", "zero_of_the_shifts": "The blank only adds HfO₂ to HfO₂, which should shift nothing, yet its vacuum step lies 0.26 ± 0.05 V from that of the stack with no layer, for an unknown cause. So the zero of these shifts is unsure by about that much, and those from the blank were mostly more negative than the measured ones.", "threshold_shift_of_all_cells_V": {"mean": -0.397, "standard_error": 0.07, "cells": 128, "mean_from_the_stack_with_no_layer": -0.133}, "r2SCAN": {"vacuum_step_hafnia_less_silica_eV": 0.896, "slab_gap_eV": 0.98, "highest_filled_state_shares": {"O": 0.9, "Si": 0.0, "Hf": 0.06, "Dy": 0.03, "Gd": 0.01}, "lowest_empty_state_shares": {"O": 0.5, "Si": 0.5, "Hf": 0.0, "Dy": 0.0, "Gd": 0.0}, "threshold_shift_V": -1.871, "largest_force_left_eV_per_angstrom": 0.162, "dopants": {"Dy": {"effective_coordination_number": 5.03, "oxygen_bond_angstrom": 2.254, "share_of_its_oxygens_on_Si": 0.25, "share_of_its_oxygens_on_Hf": 0.69}, "Gd": {"effective_coordination_number": 4.62, "oxygen_bond_angstrom": 2.261, "share_of_its_oxygens_on_Si": 0.59, "share_of_its_oxygens_on_Hf": 0.47}}, "Si_O_Si_bridges": 41, "oxygens_on_one_Si": 13, "O_O_bonds": 0}, "structure_from_the_learned_potentials": {"cell_angstrom": [10.5, 10.5, 29.0], "elements": "O O O O O O Si O Si Si Si O O O O O Si Si Si O O O O O O Si Si Si O O O Si O O O O Si O O O O Si O O O O Si Si O O Si Si O O Si O O O O O Si Si Si Si O O O Si O O O Si O O Hf O O Hf O Hf O O O Hf O Hf O O O O Hf O Hf Hf Hf Hf O O O O O O Hf O O O Hf O Hf O O O O Hf O O Hf Hf O O O Hf O O Hf O Hf O O O Hf Hf O O O Hf Hf O O O O Hf O O O Dy O Dy O O O Gd Gd O Dy Gd O O O Dy Gd O O O", "tags": "10111001101101000101001001100010000101111001000010001111001111100101010121112212222122111221211121121122211112112222121221122112211122122111222111111111111111111111", "positions_angstrom": [[8.525, 2.818, 12.568], [5.072, 6.774, 6.325], [7.922, 2.322, 9.968], [7.027, 6.45, 12.584], [1.393, 8.102, 11.397], [7.881, 7.636, 5.988], [1.552, 8.604, 6.33], [5.839, 9.067, 10.629], [4.124, 5.418, 9.685], [4.148, 9.952, 6.163], [8.414, 0.063, 16.323], [4.012, 3.891, 10.22], [2.979, 3.093, 6.232], [3.44, 2.201, 12.223], [3.766, 5.393, 8.055], [9.77, 1.144, 8.42], [4.413, 2.364, 6.464], [5.33, 9.0, 12.207], [8.202, 1.289, 8.824], [2.881, 6.228, 10.351], [1.189, 4.68, 7.814], [5.832, 3.13, 6.156], [1.758, 0.156, 11.969], [2.469, 7.542, 7.195], [9.342, 5.638, 5.267], [1.571, 6.544, 11.22], [3.277, 0.64, 11.729], [9.357, 4.074, 5.714], [6.7, 7.83, 8.18], [0.802, 9.751, 7.194], [0.315, 5.961, 10.187], [0.252, 5.694, 8.675], [4.373, 0.968, 5.616], [9.897, 6.681, 7.675], [2.63, 5.498, 5.732], [7.836, 7.489, 10.352], [3.447, 0.871, 8.617], [6.512, 9.145, 13.326], [0.564, 9.875, 9.776], [5.557, 6.014, 10.201], [9.802, 9.521, 12.16], [7.42, 2.819, 6.436], [1.883, 1.278, 8.434], [4.238, 4.457, 12.843], [0.444, 3.66, 5.626], [4.423, 2.023, 8.052], [1.805, 4.212, 6.357], [0.62, 0.262, 8.433], [8.889, 9.234, 15.43], [3.784, 10.035, 7.756], [9.432, 7.019, 6.135], [6.34, 7.835, 6.602], [4.374, 10.31, 12.563], [7.792, 4.746, 10.751], [7.036, 8.732, 9.564], [1.281, 5.725, 12.545], [8.34, 2.939, 5.028], [7.462, 1.465, 7.369], [4.395, 7.727, 12.467], [3.707, 0.605, 10.173], [4.49, 3.379, 11.691], [7.035, 6.168, 10.983], [0.723, 5.868, 14.121], [3.541, 6.37, 6.78], [8.438, 3.956, 7.112], [7.746, 10.177, 9.224], [2.795, 9.296, 5.458], [7.622, 3.197, 11.335], [5.598, 9.187, 6.038], [9.691, 1.086, 16.187], [0.24, 7.899, 5.591], [0.679, 9.57, 11.373], [7.75, 3.074, 21.954], [6.282, 4.806, 20.556], [10.139, 6.579, 19.498], [9.085, 1.233, 20.335], [7.75, 10.076, 21.955], [3.912, 1.321, 22.451], [4.583, 4.63, 15.606], [1.246, 6.57, 23.547], [7.794, 1.323, 23.912], [10.278, 6.572, 22.153], [10.277, 3.072, 22.155], [6.323, 2.928, 20.02], [2.541, 4.82, 23.923], [1.247, 3.07, 23.547], [3.613, 8.541, 20.301], [4.0, 1.373, 20.4], [0.344, 10.144, 18.17], [7.794, 4.822, 23.91], [6.501, 3.069, 23.541], [5.182, 9.858, 17.498], [9.164, 4.821, 22.439], [4.808, 6.197, 16.954], [2.929, 6.578, 19.627], [8.0, 9.995, 19.756], [0.1, 1.32, 23.967], [1.769, 10.036, 15.873], [1.237, 7.918, 19.488], [5.354, 1.319, 23.972], [10.137, 3.536, 17.777], [7.953, 3.623, 15.861], [1.247, 10.069, 23.547], [0.1, 4.822, 23.969], [2.5, 6.574, 21.965], [3.583, 4.73, 20.338], [3.003, 2.913, 19.559], [9.472, 4.787, 20.387], [4.813, 10.071, 19.365], [10.276, 10.07, 22.156], [8.144, 6.385, 18.833], [4.956, 2.999, 18.581], [5.025, 10.07, 22.16], [6.5, 6.569, 23.54], [2.541, 1.324, 23.924], [5.353, 8.319, 23.972], [1.254, 1.106, 16.876], [9.164, 1.321, 22.439], [1.169, 1.864, 19.79], [2.499, 3.075, 21.964], [7.751, 6.574, 21.954], [6.627, 6.648, 20.037], [2.402, 2.868, 17.627], [2.542, 8.323, 23.921], [3.913, 8.32, 22.45], [9.193, 8.343, 20.334], [8.409, 4.751, 17.454], [5.354, 4.82, 23.972], [7.793, 8.322, 23.909], [2.866, 0.054, 18.535], [1.544, 9.964, 19.75], [9.941, 2.937, 19.673], [0.099, 8.319, 23.969], [5.025, 3.07, 22.16], [7.068, 0.766, 15.745], [6.501, 10.069, 23.541], [9.164, 8.32, 22.439], [7.864, 3.238, 18.781], [6.443, 0.837, 19.781], [6.397, 8.729, 19.956], [5.025, 6.569, 22.158], [3.912, 4.82, 22.451], [2.499, 10.076, 21.965], [1.273, 5.275, 19.346], [10.162, 6.347, 17.401], [1.347, 4.772, 17.065], [10.068, 4.823, 14.466], [5.166, 10.099, 15.437], [0.121, 7.374, 14.375], [6.461, 5.127, 17.304], [1.199, 2.495, 15.271], [5.132, 6.252, 13.763], [0.338, 8.505, 16.393], [5.152, 7.534, 15.563], [3.136, 3.262, 14.554], [8.6, 8.33, 13.441], [2.871, 6.339, 17.569], [2.028, 5.438, 14.99], [4.937, 6.698, 18.949], [5.908, 2.912, 16.524], [9.481, 2.772, 14.573], [4.46, 1.731, 15.333], [6.025, 2.913, 11.626], [8.194, 9.993, 17.812]]}, "structure_after_r2SCAN": {"cell_angstrom": [10.5, 10.5, 29.0], "elements": "O O O O O O Si O Si Si Si O O O O O Si Si Si O O O O O O Si Si Si O O O Si O O O O Si O O O O Si O O O O Si Si O O Si Si O O Si O O O O O Si Si Si Si O O O Si O O O Si O O Hf O O Hf O Hf O O O Hf O Hf O O O O Hf O Hf Hf Hf Hf O O O O O O Hf O O O Hf O Hf O O O O Hf O O Hf Hf O O O Hf O O Hf O Hf O O O Hf Hf O O O Hf Hf O O O O Hf O O O Dy O Dy O O O Gd Gd O Dy Gd O O O Dy Gd O O O", "tags": "10111001101101000101001001100010000101111001000010001111001111100101010121112212222122111221211121121122211112112222121221122112211122122111222111111111111111111111", "positions_angstrom": [[8.676, 2.937, 12.426], [5.072, 6.774, 6.325], [7.899, 2.355, 9.914], [7.098, 6.409, 12.502], [1.496, 8.152, 11.394], [7.881, 7.636, 5.988], [1.552, 8.604, 6.33], [5.84, 9.111, 10.546], [4.169, 5.426, 9.672], [4.148, 9.952, 6.163], [8.516, 0.178, 16.137], [4.077, 3.889, 10.169], [2.979, 3.093, 6.232], [3.529, 2.224, 12.175], [3.766, 5.393, 8.055], [9.77, 1.144, 8.42], [4.413, 2.364, 6.464], [5.358, 9.007, 12.129], [8.202, 1.289, 8.824], [2.939, 6.249, 10.323], [1.189, 4.68, 7.814], [5.832, 3.13, 6.156], [1.81, 0.202, 11.944], [2.469, 7.542, 7.195], [9.342, 5.638, 5.267], [1.643, 6.594, 11.196], [3.331, 0.67, 11.719], [9.357, 4.074, 5.714], [6.7, 7.83, 8.18], [0.802, 9.751, 7.194], [0.38, 6.084, 10.145], [0.252, 5.694, 8.675], [4.373, 0.968, 5.616], [9.897, 6.681, 7.675], [2.63, 5.498, 5.732], [7.879, 7.53, 10.306], [3.447, 0.871, 8.617], [6.569, 9.113, 13.204], [0.605, 9.875, 9.764], [5.615, 6.025, 10.129], [9.849, 9.564, 12.106], [7.42, 2.819, 6.436], [1.883, 1.278, 8.434], [4.206, 4.54, 12.749], [0.444, 3.66, 5.626], [4.423, 2.023, 8.052], [1.805, 4.212, 6.357], [0.62, 0.262, 8.433], [9.066, 9.324, 15.346], [3.784, 10.035, 7.756], [9.432, 7.019, 6.135], [6.34, 7.835, 6.602], [4.434, 10.328, 12.532], [7.887, 4.797, 10.591], [7.057, 8.753, 9.538], [1.264, 5.706, 12.449], [8.34, 2.939, 5.028], [7.462, 1.465, 7.369], [4.414, 7.737, 12.322], [3.736, 0.596, 10.155], [4.546, 3.426, 11.665], [7.099, 6.186, 10.903], [0.826, 5.975, 14.035], [3.541, 6.37, 6.78], [8.438, 3.956, 7.112], [7.769, 10.185, 9.186], [2.795, 9.296, 5.458], [7.693, 3.284, 11.258], [5.598, 9.187, 6.038], [9.759, 1.236, 16.078], [0.24, 7.899, 5.591], [0.744, 9.598, 11.366], [7.677, 3.241, 21.662], [6.204, 4.986, 20.326], [10.051, 6.75, 19.283], [9.015, 1.418, 20.054], [7.676, 10.242, 21.663], [3.838, 1.488, 22.16], [4.613, 4.736, 15.502], [1.173, 6.737, 23.255], [7.72, 1.49, 23.62], [10.205, 6.739, 21.861], [10.204, 3.238, 21.863], [6.375, 3.121, 19.812], [2.467, 4.987, 23.631], [1.173, 3.237, 23.255], [3.474, 8.766, 19.996], [3.828, 1.466, 20.13], [0.375, 10.256, 17.954], [7.72, 4.989, 23.618], [6.427, 3.236, 23.249], [5.254, 10.141, 17.274], [9.09, 4.988, 22.147], [4.724, 6.343, 16.798], [2.822, 6.745, 19.379], [7.924, 10.167, 19.53], [0.027, 1.487, 23.675], [1.839, 10.231, 15.665], [1.153, 8.075, 19.176], [5.281, 1.486, 23.681], [10.055, 3.709, 17.494], [7.857, 3.874, 15.637], [1.173, 10.236, 23.255], [0.026, 4.988, 23.677], [2.427, 6.74, 21.674], [3.508, 4.913, 20.065], [2.994, 3.092, 19.3], [9.395, 4.931, 20.1], [4.784, 10.276, 19.114], [10.203, 10.237, 21.864], [8.089, 6.584, 18.624], [4.932, 3.148, 18.436], [4.951, 10.237, 21.868], [6.427, 6.736, 23.248], [2.468, 1.49, 23.632], [5.28, 8.486, 23.68], [1.321, 1.237, 16.743], [9.09, 1.488, 22.148], [1.127, 2.062, 19.374], [2.425, 3.242, 21.672], [7.678, 6.741, 21.662], [6.537, 6.814, 19.777], [2.456, 3.097, 17.347], [2.468, 8.489, 23.629], [3.84, 8.487, 22.158], [9.125, 8.528, 20.074], [8.375, 4.984, 17.222], [5.28, 4.987, 23.68], [7.719, 8.488, 23.617], [2.843, 0.214, 18.213], [1.621, 10.071, 19.523], [9.892, 3.094, 19.377], [0.026, 8.486, 23.677], [4.951, 3.237, 21.868], [7.219, 0.845, 15.413], [6.427, 10.236, 23.25], [9.091, 8.487, 22.147], [7.809, 3.401, 18.488], [6.362, 1.027, 19.6], [6.309, 8.899, 19.701], [4.952, 6.736, 21.866], [3.838, 4.987, 22.159], [2.425, 10.243, 21.673], [1.194, 5.442, 19.099], [10.084, 6.485, 17.208], [1.264, 4.93, 16.836], [10.183, 4.986, 14.582], [5.268, 10.286, 15.226], [0.278, 7.495, 14.217], [6.417, 5.358, 17.177], [1.222, 2.617, 15.11], [5.191, 6.301, 13.694], [0.587, 8.597, 16.348], [5.142, 7.665, 15.438], [3.161, 3.359, 14.509], [8.715, 8.331, 13.434], [2.75, 6.594, 17.319], [2.178, 5.576, 14.83], [4.815, 6.885, 18.75], [5.926, 3.085, 16.414], [9.49, 2.906, 14.514], [4.55, 1.87, 15.176], [6.109, 3.046, 11.628], [8.151, 10.198, 17.617]]}, "notes_on_the_results": {"known_limit": "Where our DFT code holds a lanthanide's 4f shell in the core, it uses pslibrary's PAW files with an added f projector. That projector was set by agreement with VASP, so a repeat in VASP isn't wholly independent. "}, "run_times": ["melt and quench of 2 cells with the learned potential PET-MAD, 64 runs (164 atoms): 2,118 to 5,476 s each on 4 vCPUs (AMD EPYC, Intel Xeon).", "r²SCAN relaxation in VASP, 128 runs (164 atoms): 1,031 to 5,583 s each on 16 vCPUs (AMD EPYC, Intel Xeon).", "HSE06 single point in VASP, 4 runs (164 atoms): 1,487 to 2,239 s each on 16 vCPUs (AMD EPYC)."]}